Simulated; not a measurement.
{"formula": "CaLaMo2O8", "space_group": "I-4", "property": "a calculation that gave no result", "of": {"calculation": "magnetocrystalline anisotropy", "settings": {"functional": "r2SCAN", "self-consistent": false}}, "method": {"name": "magnetocrystalline anisotropy, for the crystal as relaxed in r²SCAN+U (U = 2.7 eV on Mo)", "program": "dft"}, "notes": ["The remaining notes are on the crystal's structure and ground state.", "The gap in r²SCAN+U may be too narrow, but a U on Mo or W can also open a gap in a crystal that is really a metal.", "r²SCAN+U can choose the wrong magnetic order, or give one to a crystal that really has none.", "A U can give moments to a compound with one d electron that really has none, as it does the metal SrVO₃, and VO₂, whose ions really pair."], "structure": {"cell": {"a": 5.324, "c": 11.545}, "sites": [["Ca", "2a", 0, 0, 0], ["La", "2c", 0, 0.5, 0.25], ["Mo", "2b", 0, 0, 0.5], ["Mo", "2d", 0, 0.5, 0.75], ["O", "8g", 0.159, 0.2338, 0.4182], ["O", "8g", 0.1558, 0.7547, 0.8316]], "relaxed_in": "r²SCAN+U (U = 2.7 eV on Mo)", "starting_structure": "a calculated one from the Alexandria database"}, "ground_state": {"method": "r²SCAN+U", "program": "dft", "energy_above_hull_meV_per_atom": 30, "magnetic_order": "antiferromagnetic"}, "notes_on_the_results": {"notes": ["The anisotropy is not settled, since second variation couldn't be solved, and self-consistent runs alone aren't made for an order of so low a symmetry. The finest k-mesh has 60 points, with a smearing of 0.05 eV."]}, "run_times": {"this_calculation": ["r²SCAN single point with force-theorem magnetic anisotropy, stopped by an error (24 atoms, 30 k-points, spin-polarised): 73 s on 16 vCPUs (AMD EPYC).", "r²SCAN single point, 2 runs (24 atoms, spin-polarised): 36 s (30 k-points) and 75 s (60 k-points) on 16 vCPUs (AMD EPYC).", "pymatgen, Ewald sums of magnetic dipoles: 1 s on 4 vCPUs (AMD EPYC).", "Together these used 49 vCPU-minutes."]}}